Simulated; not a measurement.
{"formula": "Ni(C2H8N2)(C2O4)", "space_group": "C2/m", "property": "infrared spectrum", "method": {"name": "r²SCAN+rVV10, from the harmonic vibrations at Γ and the Born charges, with those charges from Berry phases, and with the electronic permittivity in HSE06", "program": "dft", "known_error": "In our tests of r²SCAN on 200 measured infrared and Raman lines of 41 crystals, half of the frequencies were within 1.6% and nine in ten within 7%, soft ones worst, but no intensity was compared with a measurement; none of those tests was on a magnet."}, "notes": ["In our tests HSE06's electronic permittivity was 5% below the measured one in MnO, and 7 to 25% below PBEsol+U's in four oxides.", "By symmetry, the optical modes are 14Ag + 13Bg, seen in Raman spectra alone; and 12Au + 15Bu, seen in infrared spectra alone.", "Only a few kinds of bond are examined in naming a mode's motion, so it may also stretch others.", "The magnetic order has less symmetry than the atoms, and the modes are averaged over its domains, so any splitting that it causes is left out.", "The lines are at their harmonic, transverse frequencies. Stability away from Γ wasn't calculated. Intensities are areas, averaged over directions and for a mole of the formula as it's written. A relative one has the largest as 100, and is null where symmetry forbids the line. Brackets give the direction of the field that is absorbed. Only the main shares of the kinetic energy are given.", "Harmonic stretches of bonds to H lie several per cent above the real ones.", "The remaining notes are on the crystal's structure and ground state.", "Without a U, the gap in r²SCAN+rVV10 of a compound with moments on an open d shell can be several times too narrow.", "r²SCAN+rVV10 can choose the wrong magnetic order, or give one to a crystal that really has none."], "values": {"infrared_active_lines": 27, "strongest_line_cm-1": 1643, "its_intensity_km_per_mol": 1890, "total_intensity_km_per_mol": 5413, "highest_polar_longitudinal_frequency_cm-1": 3482, "lines": [{"frequency_cm-1": 113, "symmetry": "Bg", "relative_intensity": null, "raman_active": true, "kinetic_energy": "O 36%, N 32%, H 25%", "motion": "turns C₂H₈N₂ groups"}, {"frequency_cm-1": 136, "symmetry": "Bg", "relative_intensity": null, "raman_active": true, "kinetic_energy": "H 36%, O 33%, C 30%", "motion": "turns C₂H₈N₂ groups"}, {"frequency_cm-1": 150, "symmetry": "Au (∥ b)", "relative_intensity": 0, "raman_active": false, "kinetic_energy": "C 57%, H 22%"}, {"frequency_cm-1": 160, "symmetry": "Bu (⊥ b)", "relative_intensity": 0, "raman_active": false, "kinetic_energy": "C 43%, N 24%", "motion": "shifts C₂H₈N₂ groups"}, {"frequency_cm-1": 193, "symmetry": "Ag", "relative_intensity": null, "raman_active": true, "kinetic_energy": "O 85%", "motion": "turns C₂O₄ groups"}, {"frequency_cm-1": 211, "symmetry": "Bg", "relative_intensity": null, "raman_active": true, "kinetic_energy": "N 38%, H 22%, C 21%", "motion": "turns C₂H₈N₂ groups"}, {"frequency_cm-1": 217, "symmetry": "Bu (⊥ b)", "relative_intensity": 4, "raman_active": false, "kinetic_energy": "Ni 40%, O 38%"}, {"frequency_cm-1": 220, "symmetry": "Au (∥ b)", "relative_intensity": 3, "raman_active": false, "kinetic_energy": "N 46%, H 25%, O 19%"}, {"frequency_cm-1": 225, "symmetry": "Au (∥ b)", "relative_intensity": 0, "raman_active": false, "kinetic_energy": "O 78%", "motion": "bends C₂O₄ groups"}, {"frequency_cm-1": 259, "symmetry": "Au (∥ b)", "relative_intensity": 2, "raman_active": false, "kinetic_energy": "Ni 51%, O 29%, C 17%"}, {"frequency_cm-1": 264, "symmetry": "Bg", "relative_intensity": null, "raman_active": true, "kinetic_energy": "O 92%", "motion": "turns C₂O₄ groups"}, {"frequency_cm-1": 268, "symmetry": "Ag", "relative_intensity": null, "raman_active": true, "kinetic_energy": "N 56%, C 16%, O 15%", "motion": "turns C₂H₈N₂ groups"}, {"frequency_cm-1": 304, "symmetry": "Bu (⊥ b)", "relative_intensity": 0, "raman_active": false, "kinetic_energy": "C 44%, Ni 23%, N 16%", "motion": "shifts C₂H₈N₂ groups"}, {"frequency_cm-1": 319, "symmetry": "Bu (⊥ b)", "relative_intensity": 11, "raman_active": false, "kinetic_energy": "Ni 61%, O 26%", "motion": "stretches Ni–O"}, {"frequency_cm-1": 404, "symmetry": "Bu (⊥ b)", "relative_intensity": 3, "raman_active": false, "kinetic_energy": "O 95%", "motion": "bends C₂O₄ groups"}, {"frequency_cm-1": 454, "symmetry": "Bu (⊥ b)", "relative_intensity": 6, "raman_active": false, "kinetic_energy": "C 43%, N 27%"}, {"frequency_cm-1": 466, "symmetry": "Bu (⊥ b)", "relative_intensity": 2, "raman_active": false, "kinetic_energy": "C 48%, N 25%"}, {"frequency_cm-1": 501, "symmetry": "Ag", "relative_intensity": null, "raman_active": true, "kinetic_energy": "O 69%, N 15%", "motion": "bends C₂O₄ groups"}, {"frequency_cm-1": 545, "symmetry": "Ag", "relative_intensity": null, "raman_active": true, "kinetic_energy": "N 50%, O 20%, H 18%", "motion": "bends C₂H₈N₂ groups"}, {"frequency_cm-1": 594, "symmetry": "Bg", "relative_intensity": null, "raman_active": true, "kinetic_energy": "O 83%, C 17%", "motion": "bends C₂O₄ groups"}, {"frequency_cm-1": 634, "symmetry": "Bg", "relative_intensity": null, "raman_active": true, "kinetic_energy": "H 88%", "motion": "bends C₂H₈N₂ groups"}, {"frequency_cm-1": 647, "symmetry": "Au (∥ b)", "relative_intensity": 4, "raman_active": false, "kinetic_energy": "H 84%", "motion": "bends C₂H₈N₂ groups"}, {"frequency_cm-1": 785, "symmetry": "Au (∥ b)", "relative_intensity": 10, "raman_active": false, "kinetic_energy": "O 70%, C 23%", "motion": "bends C₂O₄ groups"}, {"frequency_cm-1": 820, "symmetry": "Au (∥ b)", "relative_intensity": 0, "raman_active": false, "kinetic_energy": "H 83%", "motion": "bends C₂H₈N₂ groups"}, {"frequency_cm-1": 850, "symmetry": "Bg", "relative_intensity": null, "raman_active": true, "kinetic_energy": "C 89%", "motion": "bends C₂O₄ groups"}, {"frequency_cm-1": 902, "symmetry": "Ag", "relative_intensity": null, "raman_active": true, "kinetic_energy": "O 74%, C 26%", "motion": "stretches C–C"}, {"frequency_cm-1": 988, "symmetry": "Bg", "relative_intensity": null, "raman_active": true, "kinetic_energy": "H 83%, C 16%", "motion": "bends C₂H₈N₂ groups"}, {"frequency_cm-1": 991, "symmetry": "Ag", "relative_intensity": null, "raman_active": true, "kinetic_energy": "C 41%, N 30%, H 28%"}, {"frequency_cm-1": 1029, "symmetry": "Bu (⊥ b)", "relative_intensity": 16, "raman_active": false, "kinetic_energy": "N 50%, C 37%", "motion": "stretches C–N"}, {"frequency_cm-1": 1072, "symmetry": "Ag", "relative_intensity": null, "raman_active": true, "kinetic_energy": "C 61%, H 25%"}, {"frequency_cm-1": 1108, "symmetry": "Au (∥ b)", "relative_intensity": 0, "raman_active": false, "kinetic_energy": "H 100%", "motion": "bends C₂H₈N₂ groups"}, {"frequency_cm-1": 1116, "symmetry": "Bu (⊥ b)", "relative_intensity": 14, "raman_active": false, "kinetic_energy": "H 79%", "motion": "bends C₂H₈N₂ groups"}, {"frequency_cm-1": 1195, "symmetry": "Ag", "relative_intensity": null, "raman_active": true, "kinetic_energy": "H 56%, C 31%", "motion": "bends C₂H₈N₂ groups"}, {"frequency_cm-1": 1324, "symmetry": "Bg", "relative_intensity": null, "raman_active": true, "kinetic_energy": "H 70%, C 27%", "motion": "bends C₂H₈N₂ groups"}, {"frequency_cm-1": 1344, "symmetry": "Bu (⊥ b)", "relative_intensity": 0, "raman_active": false, "kinetic_energy": "H 80%, C 16%", "motion": "bends C₂H₈N₂ groups"}, {"frequency_cm-1": 1347, "symmetry": "Au (∥ b)", "relative_intensity": 15, "raman_active": false, "kinetic_energy": "O 54%, C 43%", "motion": "stretches C–O symmetrically"}, {"frequency_cm-1": 1379, "symmetry": "Bg", "relative_intensity": null, "raman_active": true, "kinetic_energy": "H 93%", "motion": "bends C₂H₈N₂ groups"}, {"frequency_cm-1": 1395, "symmetry": "Ag", "relative_intensity": null, "raman_active": true, "kinetic_energy": "H 74%, C 25%", "motion": "bends C₂H₈N₂ groups"}, {"frequency_cm-1": 1411, "symmetry": "Au (∥ b)", "relative_intensity": 1, "raman_active": false, "kinetic_energy": "H 82%", "motion": "bends C₂H₈N₂ groups"}, {"frequency_cm-1": 1452, "symmetry": "Ag", "relative_intensity": null, "raman_active": true, "kinetic_energy": "C 63%, O 36%", "motion": "stretches C–O symmetrically"}, {"frequency_cm-1": 1494, "symmetry": "Ag", "relative_intensity": null, "raman_active": true, "kinetic_energy": "H 93%", "motion": "bends C₂H₈N₂ groups"}, {"frequency_cm-1": 1507, "symmetry": "Bu (⊥ b)", "relative_intensity": 3, "raman_active": false, "kinetic_energy": "H 92%", "motion": "bends C₂H₈N₂ groups"}, {"frequency_cm-1": 1599, "symmetry": "Bu (⊥ b)", "relative_intensity": 61, "raman_active": false, "kinetic_energy": "H 47%, C 35%"}, {"frequency_cm-1": 1636, "symmetry": "Bg", "relative_intensity": null, "raman_active": true, "kinetic_energy": "C 75%, O 24%", "motion": "stretches C–O antisymmetrically"}, {"frequency_cm-1": 1643, "symmetry": "Bu (⊥ b)", "relative_intensity": 100, "raman_active": false, "kinetic_energy": "H 47%, C 35%, O 15%"}, {"frequency_cm-1": 1644, "symmetry": "Ag", "relative_intensity": null, "raman_active": true, "kinetic_energy": "H 94%", "motion": "bends C₂H₈N₂ groups"}, {"frequency_cm-1": 3058, "symmetry": "Ag", "relative_intensity": null, "raman_active": true, "kinetic_energy": "H 95%", "motion": "stretches C–H symmetrically"}, {"frequency_cm-1": 3073, "symmetry": "Bu (⊥ b)", "relative_intensity": 2, "raman_active": false, "kinetic_energy": "H 95%", "motion": "stretches C–H symmetrically"}, {"frequency_cm-1": 3113, "symmetry": "Bg", "relative_intensity": null, "raman_active": true, "kinetic_energy": "H 90%", "motion": "stretches C–H antisymmetrically"}, {"frequency_cm-1": 3135, "symmetry": "Au (∥ b)", "relative_intensity": 0, "raman_active": false, "kinetic_energy": "H 90%", "motion": "stretches C–H antisymmetrically"}, {"frequency_cm-1": 3399, "symmetry": "Bu (⊥ b)", "relative_intensity": 5, "raman_active": false, "kinetic_energy": "H 96%", "motion": "stretches N–H symmetrically"}, {"frequency_cm-1": 3403, "symmetry": "Ag", "relative_intensity": null, "raman_active": true, "kinetic_energy": "H 96%", "motion": "stretches N–H symmetrically"}, {"frequency_cm-1": 3472, "symmetry": "Bg", "relative_intensity": null, "raman_active": true, "kinetic_energy": "H 92%", "motion": "stretches N–H antisymmetrically"}, {"frequency_cm-1": 3474, "symmetry": "Au (∥ b)", "relative_intensity": 22, "raman_active": false, "kinetic_energy": "H 92%", "motion": "stretches N–H antisymmetrically"}]}, "structure": {"cell": {"a": 7.516, "b": 8.234, "c": 5.368, "beta": 109.41}, "sites": [["N", "4i", 0.2968, 0, 0.1369], ["H", "8j", 0.1505, 0.3921, 0.1845], ["H", "8j", 0.1588, 0.4002, 0.746], ["Ni", "2a", 0, 0, 0], ["C", "4h", 0, 0.094, 0.5], ["C", "4i", 0.3931, 0, 0.9384], ["O", "8j", 0.0047, 0.1637, 0.2942]], "relaxed_in": "r²SCAN+rVV10", "starting_structure": "a measured one from the Crystallography Open Database"}, "ground_state": {"method": "r²SCAN+rVV10", "program": "dft", "energy_above_hull_meV_per_atom": 88, "magnetic_order": "antiferromagnetic"}, "notes_on_the_results": {"notes": ["The Born charges, as means over directions and each element's atoms, are −0.69 for N, 0.15 for H, 1.83 for Ni, 0.94 for C and −1.35 for O. A line's dipole needn't follow from the mean Born charges, since their principal values run from −1.14 to −0.42 for N, from 1.11 to 2.55 for Ni, from 0.12 to 3.29 for C and from −2.46 to −0.62 for O."]}, "run_times": {"this_property": ["r²SCAN+rVV10 finite-difference Γ-point phonons with their ground state (38 atoms, 48 k-points, spin-polarised): 10 min on 16 vCPUs (AMD EPYC).", "r²SCAN+rVV10 single point with Berry-phase polarisation, 58 runs (38 atoms, 120 k-points, spin-polarised): 15 to 46 s each on 16 vCPUs, summing to 34 min.", "HSE06 single point (38 atoms, 18 k-points, spin-polarised): 38 s on 16 vCPUs (AMD EPYC).", "HSE06 DFPT permittivity and Born charges with their ground state (38 atoms, 18 k-points, further k-points of its own for the field's response, spin-polarised): 3.3 min on 32 vCPUs (AMD EPYC).", "Together these used 14 vCPU-hours."]}}